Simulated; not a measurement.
{"formula": "MnSn2SbSe5", "space_group": "Cmc2_1", "property": "Mössbauer parameters", "of": {"nucleus": "119Sn"}, "method": {"name": "r²SCAN+rVV10", "program": "dft", "known_error": "In our tests its isomer shifts missed 27 measured ones by 0.12 mm/s on average, and its splittings were typically a quarter off, and too large for tin(II)."}, "notes": ["The parameters are for atoms at rest. Velocities are for the γ ray of 23.87 keV. The splitting has the sign of eQVzz, for the excited level's tabulated quadrupole moment Q of −132 mb (Stone, IAEA, INDC(NDS)-0833, 2021). A site's number counts its element's sites in the structure's order.", "The hyperfine field rests on the calculated magnetic order, leaves out its orbital and dipolar parts, and isn't given as a value. At Sb in Pd₂MnSb it was 15% too large (Phys. Rev. C 13, OSTI 7362589).", "The isomer shift is against CaSnO₃ or SnO₂, from the density at the nucleus by a straight line that is fitted to the measured shifts of 27 sites. How well it ranks similar crystals hasn't been tested.", "Spin–orbit coupling is left out, which can move the gradients at and beside Sn and Sb. In our tests it moved some heavy elements' by next to nothing, and Bi's in Bi₂Se₃ by over half.", "The gradients are those of the magnetic state, whose order, uneven filling of the orbitals or slight distortion can give a site a gradient or an asymmetry that the structure's symmetry forbids.", "The remaining notes are on the crystal's structure and ground state.", "r²SCAN+rVV10 can choose the wrong magnetic order, or give one to a crystal that really has none."], "caution": "The crystal's structure or ground state is in some doubt; see the notes after the results.", "values": {"sites": {"Sn1": {"isomer_shift_mm_per_s": 3.45, "quadrupole_splitting_mm_per_s": -1.37, "Vzz_1e21_V_per_m2": 15.7, "asymmetry": 0.55, "Vzz_axis": "at 84° to its shortest bond (to Se)", "contact_hyperfine_field_T": null}, "Sn2": {"isomer_shift_mm_per_s": 3.52, "quadrupole_splitting_mm_per_s": 0.53, "Vzz_1e21_V_per_m2": -6.08, "asymmetry": 0.53, "Vzz_axis": "at 49° to its shortest bond (to Se)", "contact_hyperfine_field_T": null}}, "mean_isomer_shift_mm_per_s": 3.49}, "structure": {"cell": {"a": 4.024, "b": 17.89, "c": 12.804}, "sites": [["Mn", "4a", 0, 0.0339, 0], ["Sn", "4a", 0, 0.3725, 0.1682], ["Sn", "4a", 0, 0.3916, 0.781], ["Sb", "4a", 0, 0.2832, 0.4576], ["Se", "4a", 0, 0.021, 0.676], ["Se", "4a", 0, 0.0979, 0.4347], ["Se", "4a", 0, 0.156, 0.0934], ["Se", "4a", 0, 0.2354, 0.8033], ["Se", "4a", 0, 0.4226, 0.3908]], "relaxed_in": "r²SCAN+rVV10", "starting_structure": "a calculated one from the Alexandria database"}, "ground_state": {"method": "r²SCAN+rVV10", "program": "dft", "energy_above_hull_meV_per_atom": 66, "magnetic_order": "antiferromagnetic"}, "notes_on_the_results": {"notes": ["At Sn1 the calculation gives a contact hyperfine field of size 7.5 T.", "At Sn2 the calculation gives a contact hyperfine field of size 0.8 T.", "By Löwdin's projections, Sn1's valence shell holds 1.86 s and 1.77 p electrons, of which the p orbital along the axis of Vzz holds 0.51 electrons, and the two across it 0.63 each on average; Sn2's valence shell holds 1.85 s and 1.78 p electrons, of which the p orbital along the axis of Vzz holds 0.65 electrons, and the two across it 0.57 each on average. These counts move charge from anions to cations, so they compare only between sites with like neighbours, and to about 0.03 electron. In our tests an imbalance of under 0.2 electron followed the gradient poorly. In a few test crystals an s electron was worth about +3.6 mm/s of shift, and a p electron −0.4.", "The remaining notes are on the crystal's structure and ground state.", "The ground state's band edges weren't searched for again with spin–orbit coupling, so its gap with that may be too wide.", "Calculated moments can open a gap as narrow as this crystal's in one that is really a metal, as r²SCAN's do in TaSe₂, though a real gap may also be wider."]}, "run_times": {"this_property": ["r²SCAN+rVV10 single point with electric field gradients (36 atoms, 72 k-points, spin-polarised): 4.7 min on 16 vCPUs (AMD EPYC).", "r²SCAN+rVV10 single point (36 atoms, 72 k-points, spin-polarised): 4.7 min on 16 vCPUs (AMD EPYC).", "Together these used 2.5 vCPU-hours."]}}